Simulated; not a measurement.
{"formula": "Rb3Np2PuS6", "space_group": "C2/m", "property": "orbital make-up of the electronic states", "method": {"name": "r²SCAN+rVV10, with Löwdin's projections of the states", "program": "our DFT code", "known_error": "In our tests on 61 crystals, our DFT code and VASP agreed within 0.05 eV on a centre and 1 point on a share nine times in ten, but another choice of orbitals often changes a share by 10 to 60% of itself, and typically moves a centre by 0.1 eV, or by 0.3 for an early metal's d and 0.7 for a metal's p."}, "notes": ["Our DFT code projects the states on free atoms' orbitals, made orthogonal by Löwdin's method, and our own script averages over energy, so counts and shares are approximate.", "A shell's centre is the mean energy of the middle 80% of its filled states, over all its element's atoms, and its marks are the means around their 10% and 90% points. Its count includes its share of the bonds, so a formally empty shell has one too.", "Energies are from the valence-band top, and states are counted down to −12 eV, or −17 for Rb 4p, Np 6d, Pu 6d and S 3p. A shell may have gaps between its marks, so its centre is a mean and needn't be a level. Weight in a distant band can pull a mark far out, and the centre too.", "In reality the 5f states of Np and Pu are much changed by spin–orbit coupling and by correlation, which are left out, so their figures are only a rough guide.", "The shares of the highest filled and the lowest empty state are means over any states that are degenerate with them. Those within 0.3 eV can differ, since a flatter band nearby can outweigh that state.", "The rest of the states lies in shells that aren't named, such as most elements' outer s, or in no orbital, as between the atoms. Most metals' empty p shells aren't projected on, so their neighbours' counts and shares take in part of that weight.", "The d shells of Np and Pu are wide enough to take in part of the neighbours' states, so their weight in the filled states can be too high.", "These states are calculated without spin–orbit coupling, which would split Rb 4p.", "The remaining notes are on the crystal's structure and ground state.", "A partly filled 5f shell has several states in r²SCAN, and a calculation can end in one that is up to 0.1 eV per atom above the lowest, with another gap and another ranking of the magnetic orders.", "The ground state's moments on neptunium and plutonium are the spins alone, without the orbital moments that spin–orbit coupling brings. The real moments on neptunium and plutonium, and their order, may be quite different, or they may vanish.", "r²SCAN puts the filled 5f levels of neptunium and plutonium too high and the empty ones too low, so the real gap may be much wider than r²SCAN's.", "The ground state's two gaps alone don't show whether spin–orbit coupling has inverted the bands.", "With spin–orbit coupling a gap in r²SCAN+rVV10 is usually too narrow, unless the bands are inverted, so it needn't be nearer the real one than the gap without.", "r²SCAN+rVV10 can choose the wrong magnetic order, or give one to a crystal that really has none."], "values": {"filled_shells": {"Rb 4p": {"electrons_per_atom": 6.0, "centre_eV": -11.8, "lower_mark_eV": -12.4, "upper_mark_eV": -11.6}, "Np 6d": {"electrons_per_atom": 1.9, "centre_eV": null, "lower_mark_eV": null, "upper_mark_eV": -2.4}, "Np 5f": {"electrons_per_atom": 4.2, "centre_eV": -0.64, "lower_mark_eV": -2.2, "upper_mark_eV": -0.2}, "Pu 6d": {"electrons_per_atom": 2.0, "centre_eV": null, "lower_mark_eV": null, "upper_mark_eV": -2.3}, "Pu 5f": {"electrons_per_atom": 5.3, "centre_eV": -0.75, "lower_mark_eV": -2.2, "upper_mark_eV": -0.2}, "S 3p": {"electrons_per_atom": 4.8, "centre_eV": -3.11, "lower_mark_eV": -4.1, "upper_mark_eV": -2.4}}, "shares_within_0.3_eV_of_the_valence_band_top_percent": {"Np 5f": 48, "Pu 5f": 37, "S 3p": 9, "Np 6d": 2, "Pu 6d": 2, "the rest": 1}, "shares_within_0.3_eV_of_the_conduction_band_bottom_percent": {"Pu 5f": 76, "Np 6d": 7, "S 3p": 6, "Np 5f": 6, "Pu 6d": 1, "the rest": 4}, "shares_of_the_highest_filled_state_percent": {"Np 5f": 54, "Pu 5f": 23, "S 3p": 21, "the rest": 1}, "shares_of_the_lowest_empty_state_percent": {"Pu 5f": 71, "Np 6d": 15, "S 3p": 3, "Pu 6d": 3, "Np 5f": 2, "the rest": 5}, "other_spins_edge_below_the_valence_band_top_eV": 2.11, "other_spins_edge_above_the_conduction_band_bottom_eV": 0.59, "top_and_bottom_have_opposite_spins": false}, "structure": {"cell": {"a": 7.216, "b": 12.477, "c": 7.964, "beta": 107.62}, "sites": [["Rb", "2a", 0, 0, 0], ["Rb", "4g", 0, 0.3334, 0], ["Np", "4h", 0, 0.1664, 0.5], ["Pu", "2d", 0, 0.5, 0.5], ["S", "4i", 0.2323, 0, 0.6967], ["S", "8j", 0.2316, 0.3335, 0.6962]], "relaxed_in": "r²SCAN+rVV10", "starting_structure": "a calculated one from the Alexandria database"}, "ground_state": {"method": "r²SCAN+rVV10", "program": "our DFT code", "energy_above_hull_meV_per_atom": 0, "magnetic_order": "ferromagnetic"}, "notes_on_the_results": {"notes": ["Part of Np 6d lies far down, among the s bands, which pull its lower mark down to −12.9 eV, and can pull its centre too, which comes out at −4.73 eV, so neither is given as a value.", "Part of Pu 6d lies far down, among the s bands, which pull its lower mark down to −13.0 eV, and can pull its centre too, which comes out at −5.15 eV, so neither is given as a value.", "The highest energy at which Rb 4p holds most of the states is −11.25 eV, and the next band begins 6.40 eV above that."]}, "run_times": {"this_property": ["Our DFT code, r²SCAN+rVV10 single point with density of states (12 atoms, 100 k-points, 648-point k-mesh for the density of states, spin-polarised): 2.8 min on 16 vCPUs (AMD EPYC)."]}}